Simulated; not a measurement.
{"series": "Al(CH3)2(Cp)* (Cp is cyclopentadienyl, C5H5), on the clean faces of conductors", "what_changes": "the face", "about": "These values are gathered from the members' own records, and the series may have further members that aren't given here. A pair of members is compared in the methods that have both. The methods disagree on it if two put it in opposite orders, each by more than any stated margin, and it's otherwise too close to tell if one is within that margin. Signs are counted likewise. A percentage is null where the mean size is within the margin. Agreement between methods doesn't show that they're right.", "quantities": [{"quantity": "the energy of Al(CH3)2Cp(g) → Al(CH3)2(Cp)*, in eV", "methods_and_checks": ["Plane-wave PAW DFT. rev-vdW-DF2 made the structures and vibrations, from starts that learned potentials proposed, and r²SCAN+rVV10, optB88-vdW and RPBE are single points on those structures. optB88-vdW is close kin to rev-vdW-DF2, so their agreement shows little, and RPBE has no dispersion, so it binds large fragments too weakly. A star marks what is adsorbed. Each fragment is alone in its cell on a clean face, where a film that grows is crowded and rough. Energies are electronic, with no zero-point energy unless they say so. Against 9 binding energies of H, O and small molecules on Ru, Rh and Ir, derived from measurements, the mean absolute error was 0.33 eV (29% of the mean size) in rev-vdW-DF2, 0.49 (43%) in r²SCAN+rVV10, 0.33 (29%) in optB88-vdW and 0.29 (25%) in RPBE. In rev-vdW-DF2, all of them were too strong. RPBE's error is mostly that of NH₃ and two alkanes, which it binds too weakly or not at all. In rev-vdW-DF2, 7 differences between them of over 0.2 eV (0.61 on average) were 25% off, and 100% had the right sign. So rev-vdW-DF2 missed our pass mark (0.2 eV and 25%, with differences under 50% off and 85% right in sign). Trends between faces are barely tested. No measured case had a halogen, a precursor or a large ligand, or was on Mo or a compound. In all 26 whole reactions that were checked against tabulated enthalpies (of metal halides, carbonyls and RuO₄), all four methods put the way from the gaseous precursor to the film too far uphill, by a mean 1.6 to 1.9 eV a molecule (47% to 57% of the mean size). Their spread doesn't show this error, and how it's shared among the steps is unknown."], "members": [{"member": "Al₃Sc(111)", "rev-vdW-DF2": -1.38, "r²SCAN+rVV10": -1.42, "optB88-vdW": -1.41, "RPBE": 0.02}, {"member": "Al₃Ta(110)", "note": "In DFT 3 of its 5 starts didn't stay whole, and the lowest of those became Al(CH3)(Cp)* + CH3*, so this minimum may be a high and short-lived one, whose energy is no guide to how strongly the face binds it.", "rev-vdW-DF2": -1.53, "r²SCAN+rVV10": -1.68, "optB88-vdW": -1.47, "RPBE": -0.17}, {"member": "CoAl(110)", "note": "It has a ring that lies on the slab, and holds its Al by only one carbon, so it's well on the way to splitting. In DFT 4 of its 6 starts didn't stay whole, and the lowest of those became Al(CH3)(Cp)* + CH3*, so this minimum may be a high and short-lived one, whose energy is no guide to how strongly the face binds it.", "rev-vdW-DF2": -1.9, "r²SCAN+rVV10": -2.41, "optB88-vdW": -1.55, "RPBE": 0.13}, {"member": "D0₂₃-ZrAl₃(110)", "note": "In DFT 4 of its 5 starts didn't stay whole, and the lowest of those became Al(CH3)* + (Cp)* + CH3*, so this minimum may be a high and short-lived one, whose energy is no guide to how strongly the face binds it.", "rev-vdW-DF2": -1.44, "r²SCAN+rVV10": -1.59, "optB88-vdW": -1.38, "RPBE": -0.12}, {"member": "IrAl(110)", "note": "It has a ring that lies on the slab, and holds its Al by only one carbon, so it's well on the way to splitting.", "rev-vdW-DF2": -3.07, "r²SCAN+rVV10": -3.63, "optB88-vdW": -2.75, "RPBE": -1.2}, {"member": "NiAl(100)", "note": "It has a ring that lies on the slab, and holds its Al by only one carbon, so it's well on the way to splitting.", "rev-vdW-DF2": -2.7, "r²SCAN+rVV10": -2.79, "optB88-vdW": -2.79, "RPBE": -1.14}, {"member": "NiAl(110)", "note": "It has a ring that lies on the slab, and holds its Al by only one carbon, so it's well on the way to splitting.", "rev-vdW-DF2": -1.26, "r²SCAN+rVV10": -1.64, "optB88-vdW": -1.11, "RPBE": 0.47}, {"member": "Ni₂Al₃(10-11)", "note": "It has a ring that lies on the slab, and holds its Al by only one carbon, so it's well on the way to splitting.", "rev-vdW-DF2": -1.86, "r²SCAN+rVV10": -1.9, "optB88-vdW": -1.92, "RPBE": -0.4}, {"member": "RhAl(110)", "note": "It has a ring that lies on the slab, and holds its Al by only one carbon, so it's well on the way to splitting.", "rev-vdW-DF2": -2.42, "r²SCAN+rVV10": -2.82, "optB88-vdW": -2.16, "RPBE": -0.51}, {"member": "RuAl(100)", "note": "It has a ring that lies on the slab, and holds its Al by only one carbon, so it's well on the way to splitting.", "rev-vdW-DF2": -1.62, "r²SCAN+rVV10": -1.59, "optB88-vdW": -1.66, "RPBE": -0.22}, {"member": "RuAl(110)", "note": "It has a ring that lies on the slab, and holds its Al by only one carbon, so it's well on the way to splitting. In DFT 1 of its 4 starts didn't stay whole, and the lowest of those became Al(CH3)2* + (Cp)*, so this minimum may be a high and short-lived one, whose energy is no guide to how strongly the face binds it.", "rev-vdW-DF2": -3.04, "r²SCAN+rVV10": -3.42, "optB88-vdW": -2.82, "RPBE": -1.01}, {"member": "γ-TiAl(110)", "note": "In DFT 4 of its 6 starts didn't stay whole, and the lowest of those became Al(CH3)* + (Cp)* + CH3*, so this minimum may be a high and short-lived one, whose energy is no guide to how strongly the face binds it.", "rev-vdW-DF2": -1.13, "r²SCAN+rVV10": -1.29, "optB88-vdW": -1.1, "RPBE": 0.12}, {"member": "η₂-CuAl(001)", "rev-vdW-DF2": -1.55, "r²SCAN+rVV10": -1.69, "optB88-vdW": -1.63, "RPBE": -0.24}, {"member": "θ-CuAl₂(001)", "note": "It has a ring that lies on the slab, and holds its Al by only one carbon, so it's well on the way to splitting.", "rev-vdW-DF2": -1.01, "r²SCAN+rVV10": -1.21, "optB88-vdW": -1.01, "RPBE": 0.44}, {"member": "θ-CuAl₂(101)", "rev-vdW-DF2": -1.23, "r²SCAN+rVV10": -1.45, "optB88-vdW": -1.3, "RPBE": -0.04}]}]}